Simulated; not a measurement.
{"formula": "NaAg2OsCl8", "space_group": "P2/m", "property": "Mössbauer parameters", "of": {"nucleus": "189Os"}, "method": {"name": "r²SCAN+rVV10", "program": "dft", "known_error": "These runs use the DFT code's usual PAW data, as the ground state did."}, "notes": ["The parameters are for atoms at rest. Velocities are for the γ ray of 36.2 keV. The coupling is eQVzz, for the ground level's tabulated quadrupole moment Q of +860 mb (Stone, IAEA, INDC(NDS)-0833, 2021).", "The hyperfine field rests on the calculated magnetic order, leaves out its orbital and dipolar parts, which can be as large, and isn't given as a value. It has hardly been tested at this nucleus, and may be several times off.", "The isomer shift is against a source of ¹⁸⁹Ir, from the density at the nucleus by a straight line that is fitted to the measured shifts of 5 sites. So few sites, none of them in an alloy, make the known error itself unsure, and three of them are complex ions, which we calculated in salts of our own choice. We haven't compared this nucleus's calculated couplings with measured ones.", "Spin–orbit coupling is left out, which can move the gradients at and beside Os. In our tests it moved some heavy elements' by next to nothing, and Bi's in Bi₂Se₃ by over half.", "The gradients are those of the magnetic state, whose order, uneven filling of the orbitals or slight distortion can give a site a gradient or an asymmetry that the structure's symmetry forbids.", "The gradient at Os depends on how its open d shell is filled, which spin–orbit coupling, left out here, can change. In our tests on four salts of Fe with nearly degenerate d orbitals, the splittings were mostly 1.6 to 3 times too large.", "The remaining notes are on the crystal's structure and ground state.", "Without a U, r²SCAN+rVV10 can turn an insulating oxide or halide with moments into a metal.", "The magnetic orders were compared without spin–orbit coupling, which is strong on Os, and can change which is lowest.", "r²SCAN+rVV10 can give a metal moments that are too large, or that the real one lacks, and can choose the wrong order."], "structure": {"cell": {"a": 5.972, "b": 7.746, "c": 6.654, "beta": 113.02}, "sites": [["Na", "1a", 0, 0, 0], ["Ag", "2k", 0, 0.2315, 0.5], ["Os", "1b", 0, 0.5, 0], ["Cl", "2m", 0.263, 0, 0.7509], ["Cl", "2n", 0.2068, 0.5, 0.7681], ["Cl", "4o", 0.2604, 0.2905, 0.2185]], "relaxed_in": "r²SCAN+rVV10", "starting_structure": "a calculated one from the Alexandria database"}, "values": {"sites": {"Os": {"isomer_shift_mm_per_s": 0.65, "quadrupole_coupling_mm_per_s": 9.94, "Vzz_1e21_V_per_m2": 14.0, "asymmetry": 0.27, "Vzz_axis": "at 44° to its shortest bond (to Cl)", "contact_hyperfine_field_T": null}}}, "ground_state": {"method": "r²SCAN+rVV10", "program": "dft", "energy_above_hull_meV_per_atom": 40, "magnetic_order": "antiferromagnetic"}, "notes_on_the_results": {"notes": ["At Os the calculation gives a contact hyperfine field of size 53.0 T.", "By Löwdin's projections in the DFT code, Os's d orbitals hold 6.30 electrons, and dxy + dx²−y² − (dxz + dyz)/2 − dz² is +0.27, with z along the axis of Vzz. These counts move charge from anions to cations, so they compare only between sites with like neighbours, and to about 0.03 electron. A positive imbalance makes Vzz more positive, but uneven p orbitals, which aren't counted, often outweigh it.", "The remaining notes are on the crystal's structure and ground state.", "Spin–orbit coupling takes the ground state's density of states at the Fermi level from 0.20 to 0.24 per eV per atom."]}, "run_times": {"this_property": ["r²SCAN+rVV10 single point with electric field gradients (24 atoms, 336 k-points, spin-polarised): 2.2 min on 16 vCPUs (Intel Xeon).", "r²SCAN+rVV10 single point with electric field gradients on a coarser k-mesh as a check (24 atoms, 160 k-points, spin-polarised): 3.4 min on 16 vCPUs (Intel Xeon).", "r²SCAN+rVV10 single point (24 atoms, 200 k-points, spin-polarised): 3.0 min on 16 vCPUs (Intel Xeon).", "Together these used 2.3 vCPU-hours."]}}